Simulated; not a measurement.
{"formula": "Sc5TiC4", "space_group": "C2/m", "property": "a calculation that gave no result", "of": {"calculation": "magnetocrystalline anisotropy", "settings": {"functional": "r2SCAN", "self-consistent": false}}, "method": {"name": "magnetocrystalline anisotropy, for the crystal as relaxed in r²SCAN", "program": "dft"}, "notes": ["The remaining notes are on the crystal's structure and ground state.", "r²SCAN can give a metal moments that are too large, or that the real one lacks, and can choose the wrong order."], "structure": {"cell": {"a": 14.24, "b": 3.271, "c": 6.566, "beta": 102.77}, "sites": [["Sc", "2a", 0, 0, 0], ["Sc", "4i", 0.3339, 0, 0.6458], ["Sc", "4i", 0.3429, 0, 0.1927], ["Ti", "2c", 0, 0, 0.5], ["C", "4i", 0.1636, 0, 0.5845], ["C", "4i", 0.4984, 0, 0.7457]], "relaxed_in": "r²SCAN", "starting_structure": "a calculated one from the Alexandria database"}, "ground_state": {"method": "r²SCAN", "program": "dft", "energy_above_hull_meV_per_atom": 61, "magnetic_order": "ferromagnetic", "kind_of_order_is_decided_in_this_method": false}, "notes_on_the_results": {"notes": ["The anisotropy is not settled, since the spins' response to spin–orbit coupling could not be solved."]}, "run_times": {"this_calculation": ["r²SCAN single point with force-theorem magnetic anisotropy, stopped by an error (10 atoms, 288 k-points, spin-polarised): 39 s on 16 vCPUs (AMD EPYC)."]}}